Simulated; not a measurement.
{"formula": "HfVSi2O7", "space_group": "C2", "property": "electronic permittivity and Born charges", "method": {"name": "HSE06 perturbation theory, with the ions held, on the structure from r²SCAN+U (U = 1 eV on V), in its magnetic order", "program": "dft", "known_error": "In our tests of HSE06 on 15 magnetic insulators, beside four in which it gave no value or didn't finish, the electronic permittivity was typically 6% from the measured one, and no crystal's mean error was much over 10%, except in two compounds of Eu, whose values were 20 and 51% too high."}, "notes": ["The indices and the reflectance, at normal incidence, hold well below the gap and above the vibrations, and the polarisability is by Clausius and Mossotti's relation. A single permittivity is a mean over directions, and the single index and the reflectance follow from the mean electronic permittivity. The principal indices are listed lowest first, and the birefringence is their spread.", "Tensors have x along a and y in the plane of a and b, and a Born tensor is that of the atom at its site's listed position, with a row for each direction of the field. An element's sites are numbered in the structure's order.", "The structure's stability wasn't tested in HSE06.", "The values leave out spin–orbit coupling.", "The remaining notes are on the crystal's structure and ground state.", "In our tests on oxides, the gap in r²SCAN with a U missed measured ones by 0.5 eV on average, and was about as often too wide as too narrow.", "r²SCAN+U can choose the wrong magnetic order, or give one to a crystal that really has none."], "values": {"electronic_permittivity": 3.21, "refractive_index": 1.79, "principal_refractive_indices": [1.76, 1.805, 1.811], "birefringence": 0.051, "reflectance_below_the_gap": 0.08, "electronic_polarisability_Å3_per_formula_unit": 13.0, "electronic_permittivity_tensor": [[3.28, 0, 0.01], [0, 3.26, 0], [0.01, 0, 3.1]], "born_charges_e": [{"site": "Hf", "mean": 4.88, "tensor": [[5.13, 0, 0.14], [0, 5.13, 0], [0.19, 0, 4.37]]}, {"site": "V", "mean": 2.03, "tensor": [[2.43, 0, 0.08], [0, 1.99, 0], [0.05, 0, 1.68]]}, {"site": "Si", "mean": 3.64, "tensor": [[3.68, -0.41, -0.07], [-0.16, 3.39, -0.3], [-0.12, -0.09, 3.86]]}, {"site": "O1", "mean": -1.97, "tensor": [[-3.2, 0, 0.58], [0, -1.23, 0], [0.51, 0, -1.49]]}, {"site": "O2", "mean": -2.07, "tensor": [[-1.6, -0.22, -0.6], [-0.1, -2.04, -0.22], [-0.54, -0.3, -2.59]]}, {"site": "O3", "mean": -2.05, "tensor": [[-1.95, 0.48, -0.12], [0.54, -2.41, 0.9], [-0.13, 0.85, -1.79]]}, {"site": "O4", "mean": -1.98, "tensor": [[-2.31, -0.13, 0.39], [0.03, -1.88, 0.59], [0.42, 0.59, -1.75]]}]}, "structure": {"cell": {"a": 6.549, "b": 8.505, "c": 4.71, "beta": 102.14}, "sites": [["Hf", "2a", 0, 0, 0], ["V", "2a", 0, 0.3754, 0], ["Si", "4c", 0.2219, 0.6847, 0.4091], ["O", "2b", 0, 0.6733, 0.5], ["O", "4c", 0.1119, 0.1847, 0.2809], ["O", "4c", 0.2226, 0.8441, 0.2149], ["O", "4c", 0.2504, 0.0303, 0.7838]], "relaxed_in": "r²SCAN+U (U = 1 eV on V)", "starting_structure": "a calculated one from the Open Quantum Materials Database"}, "ground_state": {"method": "r²SCAN+U", "program": "dft", "energy_above_hull_meV_per_atom": 48, "magnetic_order": "antiferromagnetic"}, "run_times": {"this_property": ["HSE06 single point (22 atoms, 18 k-points, spin-polarised): 35 s on 16 vCPUs (AMD EPYC).", "HSE06 DFPT permittivity and Born charges with their ground state (22 atoms, 18 k-points, further k-points of its own for the field's response, spin-polarised): 6.8 min on 32 vCPUs (Intel Xeon).", "Together these used 3.8 vCPU-hours."]}}